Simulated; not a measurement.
{"formula": "GaRhO4", "space_group": "P2_1/c", "property": "Bader charges", "method": {"name": "r²SCAN, with Bader's analysis of the density", "program": "our DFT code", "known_error": "In our tests on over 100 crystals, our DFT code's and VASP's mean charges of an element differed by 0.01 e in the median, and by about 0.3 e at most, in perchlorates, where our DFT code's match a calculation with all the electrons."}, "notes": ["Sites are numbered by element in the order of the structure's list, and are given only where an element's atoms differ by 0.05 e or more.", "A Bader charge is not an oxidation state: in a salt it's usually smaller, and in an alloy it also counts how the atoms share the space.", "Our own script averages the atoms' charges, and gives any maximum of the density on a bond between two like atoms of a non-metal or metalloid to those atoms.", "Electrons between the atoms, as in an electride, count as an atom's unless the density has a maximum there.", "The remaining notes are on the crystal's structure and ground state.", "Without a U, r²SCAN can turn an insulating oxide or halide with moments into a metal.", "r²SCAN can give a metal moments that are too large, or that the real one lacks, and can choose the wrong order."], "caution": "The crystal's structure or ground state is in some doubt; see the notes after the results.", "values": {"mean_charges_e": {"Ga": 2.04, "Rh": 1.86, "O": -0.97}, "charges_of_unlike_sites_e": {"O1": -1.03, "O2": -0.92}, "mean_basin_volumes_Å3": {"Ga": 6.9, "Rh": 10.2, "O": 11.1}}, "structure": {"cell": {"a": 5.465, "b": 4.495, "c": 5.409, "beta": 112.3}, "sites": [["Ga", "2a", 0, 0, 0], ["Rh", "2d", 0.5, 0, 0.5], ["O", "4e", 0.155, 0.1909, 0.3477], ["O", "4e", 0.3497, 0.7023, 0.6571]], "relaxed_in": "r²SCAN", "starting_structure": "a calculated one from the Alexandria database"}, "ground_state": {"method": "r²SCAN", "program": "our DFT code", "energy_above_hull_meV_per_atom": 96, "magnetic_order": "antiferromagnetic"}, "notes_on_the_results": {"notes": ["The remaining notes are on the crystal's structure and ground state.", "The ground state leaves out spin–orbit coupling, which is strong on Rh, and can change or remove the moments, and with them the order and any gap."]}, "run_times": {"this_property": ["Our DFT code, r²SCAN single point with Bader charges (24 atoms, 360 k-points, spin-polarised): 62 s on 16 vCPUs (AMD EPYC)."]}}